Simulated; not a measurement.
{"formula": "Cr", "space_group": "Im-3m", "property": "dilute substitutional solute", "of": {"solute": "Te"}, "method": {"name": "r²SCAN supercell, relaxed in a fixed cell and corrected for its strain", "program": "dft", "known_error": "In pure non-magnetic metals, plain r²SCAN missed 22 measured heats of solution by 0.13 eV on average and up to 0.5, 32 changes of volume by 0.6 Å³ and up to 3.8, with transition metals' the worst, and 18 bindings with a vacancy by 0.07 eV and up to 0.2, and all three heats at saturation were 0.3 to 0.7 eV too high; no magnet was checked in this functional."}, "notes": ["One atom of Te took the place of one of Cr in an antiferromagnetic supercell of 64 atoms that repeats every 10.3 Å, and the atoms were relaxed in the fixed cell.", "No site between the atoms was calculated. Each relaxation kept its starting symmetry, so a lower form with less would have been missed. Zero-point motion and the entropy of vibrations are left out.", "The remaining notes are on the crystal's structure and ground state.", "r²SCAN can give a metal moments that are too large, or that the real one lacks, and can choose the wrong order.", "r²SCAN's large moments on Cr made several metals' volumes over 5% too large in our tests."], "caution": "The crystal's structure or ground state is in some doubt; see the notes after the results.", "values": {"replaces": "Cr", "heat_of_solution_from_its_element_eV": 2.23, "heat_of_solution_at_saturation_eV": 3.04, "change_of_volume_Å3_per_solute_atom": 6.2}, "structure": {"cell": {"a": 2.961}, "sites": [["Cr", "2a", 0, 0, 0]], "relaxed_in": "r²SCAN", "starting_structure": "a measured one from the Crystallography Open Database"}, "ground_state": {"method": "r²SCAN", "program": "dft", "energy_above_hull_meV_per_atom": 0, "magnetic_order": "antiferromagnetic"}, "notes_on_the_results": {"notes": ["Its heat of solution is 2.23 eV, counted from trigonal Te (space group P3_121). At saturation the heat is 3.04 eV, with a chemical potential, counted from the element at 0 K, of −0.81 eV for Te, in equilibrium with solid Cr₃Te₄ from the Materials Project. The higher that is, the less dissolves.", "Relaxing moves the nearest atoms: 14 Cr by 0.06 Å outwards on average. By the cell's stress and the host's bulk modulus, each atom of Te would swell the crystal by 6.2 Å³, or 48% of a mean atom's volume. For the fixed cell's strain, 0.01 eV has been taken off its energy there. The Te has next to no moment.", "The remaining notes are on the crystal's structure and ground state.", "Its volume ends 8% larger than in the measured structure from which it began, which is beyond the usual error.", "Learned potentials relaxed some other structures of this formula and put them higher, and DFT didn't calculate them, so one may still be lower."]}, "run_times": {"this_property": ["Choice of a supercell: 4 s on 16 vCPUs (AMD EPYC).", "r²SCAN single point, 3 runs (2 atoms, 6,912 k-points, spin-polarised): 6 to 7 s each on 4 vCPUs (AMD EPYC), summing to 19 s.", "r²SCAN single point (64 atoms, 6×6×6 k-mesh, spin-polarised): 91 s on 16 vCPUs (AMD EPYC).", "r²SCAN relaxation in a fixed cell, 2 runs (64 atoms, 3×3×3 k-mesh, spin-polarised): 34 s (4 steps) and 44 s (5 steps) on 16 vCPUs (AMD EPYC).", "Together these used 47 vCPU-minutes.", "Its runs, timed or not, include those on the perfect crystal, but not any shared ones behind its elements' energies and its competing phases."]}}